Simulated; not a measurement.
{"title": "Co-reactant's ligand exchange, on α-cristobalite SiO₂(101) with 4.9 single silanols per nm²: first SiMe₂(NMe₂)₂ binds at O–H and loses NMe₂ as HNMe₂; and in this step H₂O replaces the grafted group's Me with OH, releasing CH₄", "sort": "co-reactant's ligand exchange", "process": "Steps of this sort occur in a co-reactant's half-cycle of atomic layer deposition. These molecules and this surface are one of many combinations that were calculated for comparison, and need not be a working process.", "equation": "O–SiMe₂(NMe₂)* + H₂O → O–SiMe(NMe₂)(OH)* + CH₄", "notation": "A star marks what is bound to the surface. The atoms before a grafted atom count the surface's hydrogens that its ligands have taken, and it may be bonded to more. Me is methyl and NMe₂ is dimethylamido.", "surface": "α-cristobalite SiO₂(101) with 4.9 single silanols per nm², carrying the product of O–H* + SiMe₂(NMe₂)₂ → O–SiMe₂(NMe₂)* + HNMe₂. Its Si atom is bonded to one O of the face's own", "molecules": ["SiMe₂(NMe₂)₂, bis(dimethylamino)dimethylsilane", "H₂O, water", "CH₄, methane"], "series": [{"series": "on α-cristobalite SiO₂(101) with 4.9 single silanols per nm²: first Si(NMe₂)₂L₂ binds at O–H and loses NMe₂ as HNMe₂; and in this step H₂O replaces the grafted group's L with OH, releasing HL", "what_changes": "the ligand L", "here": "Me"}, {"series": "on α-cristobalite SiO₂(101) with 4.9 single silanols per nm²: first a precursor of Si binds at O–H and loses NMe₂ as HNMe₂; and in this step H₂O replaces the grafted group's Me with OH, releasing CH₄", "what_changes": "the rest of the precursor", "here": "SiMe₂(NMe₂)₂"}, {"series": "on α-cristobalite SiO₂(101) with 4.9 single silanols per nm²: first SiMe₂(NMe₂)₂ binds at O–H and loses NMe₂ as HNMe₂; and in this step H₂O replaces the grafted group's L with OH, releasing HL", "what_changes": "which ligand L reacts", "here": "Me"}], "method": {"slab": "The slab was cut from the bulk crystal, with two sheets of tetrahedra. Its lowest layers are held at the bulk's places, and their cut bonds are capped with H. Its top was annealed with the learned potential PET-MAD-S 1.6, and r²SCAN+rVV10 then chose among several forms. The cell has r²SCAN+rVV10's own lattice constants. For this record DFT relaxed all but the 40 held atoms of the slab's 129 (Si₃₃C₄H₂₇NO₆₄), in a periodic cell of 12.86 by 12.86 Å at 99° (1.63 nm²) that is 27.5 Å high.", "dft": "Plane-wave PAW DFT in our DFT code, with a cutoff of 540 eV (around which the plane waves fade out), the Γ point alone, Gaussian smearing of 0.01 eV and a dipole correction. Each gas is one molecule in a box, at the same cutoff. Structures were converged on r²SCAN+rVV10's own forces, to 0.03 eV/Å unless a doubt says otherwise, by our optimiser, in which a learned potential only chooses the next point. Each energy is then a single point with a search for lower electronic states, magnetic ones included. The values in HSE06-D3(BJ), rev-vdW-DF2, RPBE and ωB97M-V are such single points on r²SCAN+rVV10's structures, and not those methods' own minima or saddles. RPBE has no dispersion term, so can put a state that dispersion binds, as it does a large adsorbed molecule, far too high.", "search": "Paths were searched with the potential PET-MAD (PET-MAD-S 1.6, learned from r²SCAN without spin), with D3(BJ) added. From 5 choices of reacting atoms it relaxed 282 poses with the bonds half made, tried to climb from 35 of them to saddles, and drove the bonds from 20 other starts, and found 42 paths, repeats included. The choices were of these sorts: at the grafted Si, with the molecule's hydrogen going straight to the Me; at the grafted Si, with the molecule's proton passed on by an OH bonded to one Si. A second learned potential made 169 further searches for saddles and relaxed 200 poses of the adsorbed gas. The path that is given began as the second potential's proposal. 9 of the lowest paths were then tried in DFT. The record gives one that runs downhill from the gas if there is one, and otherwise the lowest, preferring those without side reactions. Each saddle has a negative curvature in DFT, and was followed down on both sides. A lower path, or another reaction altogether, may exist. Any barrier between the gas and the path's start wasn't searched for in DFT.", "clusters": "A value “on a cluster” is the slab's in ωB97M-V, plus the named method's less ωB97M-V's on C2H15NO3Si2, which is cut from each structure around the reacting atoms, with H on its 6 cut bonds. A gas is its own cluster. Those runs are our DFT code's, all-electron and scalar-relativistic, with the functionals in x2c-TZVPPall with added diffuse functions, and with no counterpoise correction. CCSD(T) is on restricted Hartree–Fock orbitals, with a frozen core and frozen natural orbitals, in x2c-TZVPPall, and MP2 adds the step to x2c-QZVPPall with diffuse functions, without extrapolating. Whatever the cluster leaves out, such as most of a molecule's binding by dispersion, stays the hybrid's. As a test of the cut, the change from r²SCAN+rVV10 to ωB97M-V in the barrier differs by 0.06 eV between cluster and slab, or 2% of that value.", "zero_point_terms": "They are harmonic, from the vibrations of 17 atoms at and around the reacting bonds, with all the others held. Each is for r²SCAN+rVV10's own states, and needn't suit a method whose value is between others.", "warnings": "The optimiser's points go through the program's interface for dynamics, which can warn of a trajectory's energy whenever the search jumps to an unrelated structure. A real change of electronic state at a given structure shows against its single point, and is then listed as a doubt."}, "known_errors": ["This sort of step missed our check against measurements. Against 4 measured apparent activation energies, of silanes with silica's OH and of water with Al–CH₃, with zero-point terms added, r²SCAN+rVV10 was off by 0.27 eV on average (31% of their mean size), and too low in 2. On the same structures the error was 0.26 eV (30%) in HSE06-D3(BJ), 0.28 eV (33%) in rev-vdW-DF2, 0.48 eV (56%) in RPBE. Of 5 differences over 0.3 eV between those cases, r²SCAN+rVV10 had the right sign in 3, and was off by 0.45 eV (55%) on average. One reference was measured in supercritical CO₂, and one is our slope through two measured rates. No barrier of a metal precursor, or on a nitride, was checked. As a rough test of energies, one molecule's ligand exchanges in r²SCAN+rVV10 released this share of a whole cycle's measured heat, which includes the film's condensation: 72% for Al₂O₃.", "In 97 random steps of this kind, searched with one potential, a second search with twice the tries found a path more than 0.1 eV lower, or one with no barrier, in 16, where barriers averaged 0.9 eV. Three slower ones hadn't ended, and neither search can find a mechanism that wasn't among its routes.", "On our structures, mostly of non-metals, VASP's single points repeated 133 of r²SCAN+rVV10's barriers to 0.008 eV on average (1% of their mean size), and 159 reaction energies to 0.012 eV (1%). A finer k-mesh moved such values by under 0.01 eV on average (under 1%), and by 0.17 eV at most.", "Energies are electronic ones, extrapolated to no smearing, with no zero-point, thermal or entropy terms and no spin–orbit coupling. They hold for this slab and coverage, and the slab's size wasn't varied for this case."], "doubts": ["Some of these results are doubtful; see the notes after them."], "reacting_bonds": {"site_and_mechanism": "at the grafted Si, with the molecule's proton passed on by an OH bonded to one Si", "bonds_to_form": ["Si112–O130", "H131–O98", "H102–C113"], "bonds_to_break": ["O130–H131", "O98–H102", "Si112–C113"]}, "outcome": "Two saddles were found on the path.", "values": [{"quantity": "barrier", "definition": "The energy of saddle 1 less that of the adsorbed complex. It's the path's largest rise from a minimum to a later saddle. The path itself starts 0.42 eV above the latter, and no barrier between those two was calculated.", "eV": {"r²SCAN+rVV10": 2.34, "CCSD(T) on a cluster": 2.57, "HSE06-D3(BJ)": 2.45, "rev-vdW-DF2": 2.28, "RPBE": 2.4, "ωB97M-V": 2.44}, "agreement": "The slab's 4 methods with dispersion span 0.17 eV, or 7% of r²SCAN+rVV10's value.", "zero_point_term_to_add_eV": {"r²SCAN+rVV10": -0.1}}, {"quantity": "saddle's energy from the gas", "definition": "The energy of saddle 1 less that of the reactants apart. It's negative where the saddle lies below the gas's level.", "eV": {"r²SCAN+rVV10": 1.59, "CCSD(T) on a cluster": 1.88, "HSE06-D3(BJ)": 1.71, "rev-vdW-DF2": 1.59, "RPBE": 2.04, "ωB97M-V": 1.75}, "agreement": "The slab's 4 methods with dispersion agree on the sign, and span 0.16 eV, or 10% of r²SCAN+rVV10's value. RPBE, without dispersion, has the same sign as r²SCAN+rVV10.", "zero_point_term_to_add_eV": {"r²SCAN+rVV10": 0.01}}, {"quantity": "reverse barrier", "definition": "The energy of saddle 1 less that of the path's end. It's the largest such rise on the way back from the path's end.", "eV": {"r²SCAN+rVV10": 2.85, "CCSD(T) on a cluster": 3.18, "HSE06-D3(BJ)": 2.93, "rev-vdW-DF2": 2.73, "RPBE": 3.17, "ωB97M-V": 3.03}, "agreement": "The slab's 4 methods with dispersion span 0.30 eV, or 11% of r²SCAN+rVV10's value.", "zero_point_term_to_add_eV": {"r²SCAN+rVV10": -0.09}}, {"quantity": "adsorption energy", "definition": "The energy of the adsorbed complex less that of the reactants apart. It's negative where the gas binds, before it reacts. Only places near the reacting sites were searched.", "eV": {"r²SCAN+rVV10": -0.76, "CCSD(T) on a cluster": -0.69, "HSE06-D3(BJ)": -0.74, "rev-vdW-DF2": -0.69, "RPBE": -0.36, "ωB97M-V": -0.69}, "agreement": "The slab's 4 methods with dispersion agree on the sign, and span 0.07 eV, or 9% of r²SCAN+rVV10's value. RPBE, without dispersion, has the same sign as r²SCAN+rVV10.", "zero_point_term_to_add_eV": {"r²SCAN+rVV10": 0.11}}, {"quantity": "reaction energy", "definition": "The energy of the products apart less that of the reactants apart. It's negative where the step releases energy. The surface after was relaxed from this path's end, and may not be in its lowest form.", "eV": {"r²SCAN+rVV10": -1.1, "CCSD(T) on a cluster": -1.12, "HSE06-D3(BJ)": -1.03, "rev-vdW-DF2": -0.99, "RPBE": -1.2, "ωB97M-V": -1.1}, "agreement": "The slab's 4 methods with dispersion agree on the sign, and span 0.11 eV, or 10% of r²SCAN+rVV10's value. RPBE, without dispersion, has the same sign as r²SCAN+rVV10.", "zero_point_term_to_add_eV": {"r²SCAN+rVV10": 0.07}}, {"quantity": "reaction energy to the lowest product found", "definition": "The same equation's energy, to the lowest product of a separate search over sites and conformers, which a learned potential proposed and DFT relaxed. No path to that product was calculated. This case's series take this value. Its route or site, before it relaxed: at the grafted Si, with the molecule's hydrogen going straight to the Me. In it Si112 is bonded to O105, O130, N122 and C117; O130 is bonded to H132 and Si112.", "eV": {"r²SCAN+rVV10": -1.41, "HSE06-D3(BJ)": -1.29, "rev-vdW-DF2": -1.27, "RPBE": -1.19, "ωB97M-V": -1.38}, "agreement": "The slab's 4 methods with dispersion agree on the sign, and span 0.14 eV, or 10% of r²SCAN+rVV10's value. RPBE, without dispersion, has the same sign as r²SCAN+rVV10."}, {"quantity": "reaction energy before anything leaves", "definition": "The energy of the path's end less that of the reactants apart.", "eV": {"r²SCAN+rVV10": -1.26, "CCSD(T) on a cluster": -1.3, "HSE06-D3(BJ)": -1.22, "rev-vdW-DF2": -1.14, "RPBE": -1.13, "ωB97M-V": -1.28}, "agreement": "The slab's 4 methods with dispersion agree on the sign, and span 0.14 eV, or 11% of r²SCAN+rVV10's value. RPBE, without dispersion, has the same sign as r²SCAN+rVV10.", "zero_point_term_to_add_eV": {"r²SCAN+rVV10": 0.1}}, {"quantity": "desorption energy of what leaves", "definition": "The energy of the products apart less that of the path's end. It includes the surface's relaxation afterwards, and no barrier to it was searched for.", "eV": {"r²SCAN+rVV10": 0.17, "CCSD(T) on a cluster": 0.18, "HSE06-D3(BJ)": 0.19, "rev-vdW-DF2": 0.16, "RPBE": -0.08, "ωB97M-V": 0.17}, "agreement": "The slab's 4 methods with dispersion agree on the sign, and span 0.03 eV, or 18% of r²SCAN+rVV10's value. RPBE, without dispersion, has the opposite sign to r²SCAN+rVV10.", "zero_point_term_to_add_eV": {"r²SCAN+rVV10": -0.03}}], "rate_constants": {"about": "log₁₀ of rates in s⁻¹ over one saddle at one site, by harmonic transition-state theory. Each takes its method's energies, and r²SCAN+rVV10's quantum vibrations of the atoms that the zero-point terms cover, with those under 50 cm⁻¹ raised to that. The spread is that of the methods with dispersion. It isn't the whole error, since tunnelling, other paths, anharmonic motion and the other atoms' entropy are left out. None is given where a barrier is too low for the theory, or from a molecule that the method binds by under 3kT. They haven't been checked against measurements, and aren't rates of growth or etching.", "tables": [{"of": "From the gas over saddle 1. It's for a free site and an ideal gas at 1 Torr, and holds while adsorbed molecules mostly desorb again. None is given where they would mostly fill the site.", "rates": [{"celsius": 100, "log10_per_second": {"r²SCAN+rVV10": -19.5, "CCSD(T) on a cluster": -23.4, "HSE06-D3(BJ)": -21.1, "rev-vdW-DF2": -19.5, "RPBE": -25.6, "ωB97M-V": -21.7}, "spread_in_decades": 3.9}, {"celsius": 200, "log10_per_second": {"r²SCAN+rVV10": -15.0, "CCSD(T) on a cluster": -18.1, "HSE06-D3(BJ)": -16.3, "rev-vdW-DF2": -15.0, "RPBE": -19.8, "ωB97M-V": -16.7}, "spread_in_decades": 3.1}, {"celsius": 300, "log10_per_second": {"r²SCAN+rVV10": -12.0, "CCSD(T) on a cluster": -14.6, "HSE06-D3(BJ)": -13.1, "rev-vdW-DF2": -12.0, "RPBE": -16.0, "ωB97M-V": -13.5}, "spread_in_decades": 2.6}, {"celsius": 400, "log10_per_second": {"r²SCAN+rVV10": -9.9, "CCSD(T) on a cluster": -12.1, "HSE06-D3(BJ)": -10.8, "rev-vdW-DF2": -9.9, "RPBE": -13.3, "ωB97M-V": -11.2}, "spread_in_decades": 2.2}]}, {"of": "From the adsorbed complex over saddle 1. The molecule can desorb instead, so this doesn't rank gases by how readily they react.", "rates": [{"celsius": 100, "log10_per_second": {"r²SCAN+rVV10": -17.9, "CCSD(T) on a cluster": -20.9, "HSE06-D3(BJ)": -19.4, "rev-vdW-DF2": -17.1, "RPBE": -18.7, "ωB97M-V": -19.2}, "spread_in_decades": 3.8}, {"celsius": 200, "log10_per_second": {"r²SCAN+rVV10": -11.5, "CCSD(T) on a cluster": -13.8, "HSE06-D3(BJ)": -12.6, "rev-vdW-DF2": -10.8, "RPBE": -12.1, "ωB97M-V": -12.5}, "spread_in_decades": 3.0}, {"celsius": 300, "log10_per_second": {"r²SCAN+rVV10": -7.3, "CCSD(T) on a cluster": -9.2, "HSE06-D3(BJ)": -8.2, "rev-vdW-DF2": -6.7, "RPBE": -7.8, "ωB97M-V": -8.1}, "spread_in_decades": 2.5}, {"celsius": 400, "log10_per_second": {"r²SCAN+rVV10": -4.3, "CCSD(T) on a cluster": -6.0, "HSE06-D3(BJ)": -5.1, "rev-vdW-DF2": -3.8, "RPBE": -4.7, "ωB97M-V": -5.0}, "spread_in_decades": 2.2}]}, {"of": "Backwards from the path's end over saddle 1. The molecule can desorb instead, so this doesn't rank gases by how readily they react.", "rates": [{"celsius": 100, "log10_per_second": {"r²SCAN+rVV10": -26.6, "CCSD(T) on a cluster": -31.1, "HSE06-D3(BJ)": -27.7, "rev-vdW-DF2": -25.1, "RPBE": null, "ωB97M-V": -29.1}, "spread_in_decades": 6.0}, {"celsius": 200, "log10_per_second": {"r²SCAN+rVV10": -18.9, "CCSD(T) on a cluster": -22.4, "HSE06-D3(BJ)": -19.7, "rev-vdW-DF2": -17.6, "RPBE": null, "ωB97M-V": -20.8}, "spread_in_decades": 4.8}, {"celsius": 300, "log10_per_second": {"r²SCAN+rVV10": null, "CCSD(T) on a cluster": null, "HSE06-D3(BJ)": -14.5, "rev-vdW-DF2": null, "RPBE": null, "ωB97M-V": null}}]}]}, "notes": ["Where two minima follow each other on the path, the saddle between them wasn't located. They can differ in conformation or in bonding."], "states": {"about": "All of these are r²SCAN+rVV10's, unless a key names another method. An atom's number is its place in the cell, and a bonded neighbour is any atom within about 1.3 times the sum of the covalent radii, which at a saddle can be a mere contact. Energies count from the surface before the step, with any arriving gas far away. An imaginary wavenumber is from DFT's curvature along a direction that the optimiser's model gave, so its size is a lower limit. Stiff vibrations are the harmonic ones above 1300 cm⁻¹, of the atoms around the reacting bonds alone. A slab's gap and edges are those of the whole thin slab at its k-points, surface states and underside included, so they aren't the material's own. Where a molecule has no bound empty level, its LUMO is a state of its box. The dipole is the whole cell's, and is positive where its positive end is on top.", "in_order": [{"state": "the surface before the step", "is": "a minimum", "lengths_Å": {"H102–C113": 3.53, "O98–H102": 1.03, "Si112–C113": 1.85}, "bonded_neighbours_Å": {"O98": "H102 1.03, Si74 1.61", "H102": "O98 1.03", "Si112": "O105 1.64, N122 1.76, C113 1.85, C117 1.85", "C113": "H114 1.09, H116 1.09, H115 1.09, Si112 1.85"}, "bader_charges_e": {"O98": -1.52, "H102": 0.63, "Si112": 3.11, "C113": -0.79}, "gap_eV": {"r²SCAN+rVV10": 5.12, "HSE06-D3(BJ)": 5.95}, "band_edges_from_the_vacuum_eV": {"r²SCAN+rVV10": {"highest_filled": -6.12, "lowest_empty": -1.0}, "HSE06-D3(BJ)": {"highest_filled": -6.81, "lowest_empty": -0.86}}, "dipole_e_Å": 0.48}, {"state": "the arriving gas", "is": "a molecule of H₂O", "lengths_Å": {"O130–H131": 0.96}, "stiff_vibrations_per_cm": [1642, 3811, 3913], "bonded_neighbours_Å": {"O130": "H131 0.96, H132 0.96", "H131": "O130 0.96"}, "bader_charges_e": {"O130": -1.13, "H131": 0.57}, "homo_lumo_gap_eV": {"r²SCAN+rVV10": 7.22, "HSE06-D3(BJ)": 7.97}}, {"state": "the adsorbed complex", "is": "a minimum off the path, the lowest that was found with the gas whole, which may lie at another site", "energy_eV": -0.76, "lengths_Å": {"O130–H131": 0.99, "H131–O98": 1.7, "O130–H104": 1.77}, "bonded_neighbours_Å": {"O98": "H102 1.03, Si74 1.62", "H104": "O100 0.98", "O130": "H132 0.96, H131 0.99", "H131": "O130 0.99"}, "bader_charges_e": {"O98": -1.51, "H104": 0.65, "O130": -1.22, "H131": 0.65, "sum over the atoms from the gas": 0.01}, "gap_eV": {"r²SCAN+rVV10": 5.29, "HSE06-D3(BJ)": 5.99}, "dipole_e_Å": 0.71}, {"state": "the path's start", "is": "a minimum", "energy_eV": -0.34, "lengths_Å": {"Si112–O130": 6.07, "H131–O98": 1.8, "H102–C113": 3.76, "O130–H131": 0.98, "O98–H102": 0.97, "Si112–C113": 1.86}}, {"state": "saddle 1", "is": "a saddle", "energy_eV": 1.59, "lengths_Å": {"Si112–O130": 5.0, "H131–O98": 1.46, "H102–C113": 1.18, "O130–H131": 1.05, "O98–H102": 1.69, "Si112–C113": 2.09}, "angles_deg": {"H131–O130–Si112": 48, "C113–Si112–O130": 25, "O130–H131–O98": 169, "H102–O98–H131": 92, "O98–H102–C113": 150, "Si112–C113–H102": 75}, "imaginary_wavenumber_per_cm": 106, "bonded_neighbours_Å": {"O98": "Si74 1.59", "H102": "C113 1.18", "Si112": "O105 1.60, N122 1.67, C117 1.84, C113 2.09", "C113": "H115 1.09, H114 1.09, H116 1.10, H102 1.18, Si112 2.09", "O130": "H132 0.96, H131 1.05", "H131": "O130 1.05"}, "bader_charges_e": {"O98": -1.56, "H102": 0.31, "Si112": 3.12, "C113": -0.64, "O130": -1.24, "H131": 0.66}, "gap_eV": {"r²SCAN+rVV10": 5.07, "HSE06-D3(BJ)": 5.71}, "dipole_e_Å": 1.06}, {"state": "intermediate 1", "is": "a minimum", "energy_eV": 0.68, "lengths_Å": {"Si112–O130": 6.28, "H131–O98": 1.05, "H102–C113": 1.09, "O130–H131": 1.45, "O98–H102": 4.07, "Si112–C113": 4.72}, "other_bonds_since_the_reactants": "O97–Si112 formed"}, {"state": "intermediate 2", "is": "a minimum", "energy_eV": 1.06, "lengths_Å": {"Si112–O130": 4.38, "H131–O98": 1.43, "H102–C113": 1.09, "O130–H131": 1.05, "O98–H102": 4.64, "Si112–C113": 5.02}, "other_bonds_since_the_reactants": "O97–Si112 formed"}, {"state": "saddle 2", "is": "a saddle", "energy_eV": 1.54, "lengths_Å": {"Si112–O130": 3.36, "H131–O98": 1.39, "H102–C113": 1.09, "O130–H131": 1.06, "O98–H102": 4.56, "Si112–C113": 4.0}, "angles_deg": {"H131–O130–Si112": 91, "C113–Si112–O130": 55, "O130–H131–O98": 177, "H102–O98–H131": 18, "O98–H102–C113": 153, "Si112–C113–H102": 40}, "imaginary_wavenumber_per_cm": 59, "bonded_neighbours_Å": {"O98": "Si74 1.56", "H102": "C113 1.09", "Si112": "O105 1.56, N122 1.64, C117 1.83", "C113": "H115 1.09, H116 1.09, H114 1.09, H102 1.09", "O130": "H132 0.96, H131 1.06", "H131": "O130 1.06"}, "bader_charges_e": {"O98": -1.59, "H102": 0.02, "Si112": 3.04, "C113": -0.01, "O130": -1.23, "H131": 0.66}, "gap_eV": {"r²SCAN+rVV10": 3.78, "HSE06-D3(BJ)": 4.86}, "dipole_e_Å": 1.08}, {"state": "the path's end", "is": "a minimum", "energy_eV": -1.26, "lengths_Å": {"Si112–O130": 1.69, "H131–O98": 0.97, "H102–C113": 1.09, "O130–H131": 1.83, "O98–H102": 6.01, "Si112–C113": 5.17}, "bonded_neighbours_Å": {"O98": "H131 0.97, Si74 1.61", "H102": "C113 1.09", "Si112": "O105 1.63, O130 1.69, N122 1.69, C117 1.84", "C113": "H102 1.09, H114 1.09, H115 1.09, H116 1.09", "O130": "H132 0.96, Si112 1.69", "H131": "O98 0.97"}, "bader_charges_e": {"O98": -1.49, "H102": -0.01, "Si112": 3.21, "C113": 0.0, "O130": -1.42, "H131": 0.64}, "gap_eV": {"r²SCAN+rVV10": 4.58, "HSE06-D3(BJ)": 5.4}, "dipole_e_Å": 0.51}, {"state": "the surface after the step", "is": "a minimum", "lengths_Å": {"Si112–O130": 1.69, "H131–O98": 0.97, "O130–H131": 1.83}, "stiff_vibrations_per_cm": [1450, 1454, 3027, 3104, 3117, 3593, 3815], "bonded_neighbours_Å": {"O98": "H131 0.97, Si74 1.61", "Si112": "O105 1.63, O130 1.69, N122 1.69, C117 1.84", "O130": "H132 0.96, Si112 1.69", "H131": "O98 0.97"}, "bader_charges_e": {"O98": -1.49, "Si112": 3.21, "O130": -1.42, "H131": 0.64}, "gap_eV": {"r²SCAN+rVV10": 4.6, "HSE06-D3(BJ)": 5.41}, "band_edges_from_the_vacuum_eV": {"r²SCAN+rVV10": {"highest_filled": -5.55, "lowest_empty": -0.95}, "HSE06-D3(BJ)": {"highest_filled": -6.27, "lowest_empty": -0.86}}, "dipole_e_Å": 0.54}, {"state": "the leaving gas", "is": "a molecule of CH₄", "lengths_Å": {"H102–C113": 1.09}, "bonded_neighbours_Å": {"H102": "C113 1.09", "C113": "H114 1.09, H116 1.09, H115 1.09, H102 1.09"}, "bader_charges_e": {"H102": -0.01, "C113": 0.02}, "homo_lumo_gap_eV": {"r²SCAN+rVV10": 9.74, "HSE06-D3(BJ)": 10.18}}]}, "structures": {"about": "Positions in Å of the reacting groups and the atoms that hold them, with the vacuum along +z. The slab is periodic in its plane, so two bonded atoms may be printed a cell apart. The minima and saddles are r²SCAN+rVV10's.", "the path's start": "Si74 1.21 10.58 12.35; O98 1.33 11.20 13.87; H102 2.23 11.42 14.16; O105 4.87 11.59 14.21; Si112 5.48 11.58 15.76; C113 4.60 12.99 16.60; H114 4.93 13.10 17.64; H115 4.80 13.93 16.08; H116 3.52 12.85 16.61; C117 7.32 11.82 15.72; N122 5.11 10.07 16.48; O130 -0.41 12.90 15.18; H131 0.09 12.20 14.71; H132 -0.38 12.66 16.11", "saddle 1": "Si74 1.19 10.68 12.47; O98 1.31 11.31 13.92; H102 2.45 11.86 15.02; O105 4.80 11.52 14.08; Si112 4.41 11.34 15.62; C113 2.78 12.62 15.86; H114 2.88 12.35 16.92; H115 3.33 13.50 15.55; H116 1.73 12.95 15.82; C117 5.67 12.17 16.68; N122 3.94 9.84 16.20; O130 -0.34 12.81 15.06; H131 0.26 12.13 14.52; H132 -0.72 12.32 15.79", "saddle 2": "Si74 1.17 10.69 12.47; O98 1.27 11.27 13.91; H102 4.38 14.17 15.57; O105 4.78 11.53 14.03; Si112 5.21 11.03 15.44; C113 5.04 15.03 15.50; H114 6.06 14.73 15.27; H115 4.67 15.68 14.70; H116 5.03 15.58 16.44; C117 6.84 11.56 16.08; N122 4.29 9.96 16.27; O130 2.39 12.87 15.40; H131 1.93 12.17 14.74; H132 1.89 12.78 16.21", "the path's end": "Si74 1.18 10.59 12.40; O98 1.11 11.16 13.90; H102 3.13 16.51 15.72; O105 4.83 11.74 14.24; Si112 4.36 12.26 15.72; C113 3.76 17.40 15.78; H114 4.66 17.25 15.19; H115 3.21 18.25 15.40; H116 4.03 17.58 16.82; C117 5.39 13.70 16.24; N122 4.31 11.02 16.86; O130 2.77 12.74 15.45; H131 1.81 11.70 14.30; H132 2.24 12.68 16.25"}, "notes_on_the_results": {"doubts": ["The path's start lies 0.42 eV above the adsorbed complex. No path up to it was converged, so a higher saddle may lie there. Or a much easier way may start from that complex."]}, "run_times": ["search for the lowest product with the learned potential PET-MAD and D3(BJ), 2 runs (132 to 139 atoms): 547 to 748 s each on 16 vCPUs (AMD EPYC, Intel Xeon).", "first guesses at the step's saddles with the learned potential PET-MAD and D3(BJ), 2 runs (132 to 139 atoms): 473 to 652 s each on 16 vCPUs (AMD EPYC).", "relaxations with a learned potential, and not DFT, 3 runs (127 to 132 atoms): 37 to 60 s each on one shared H100.", "checks of the proposed structures with the learned potential PET-MAD and D3(BJ), 3 runs (132 to 139 atoms): 36 to 470 s each on 8 vCPUs (AMD EPYC).", "r²SCAN+rVV10 relaxation in our DFT code, with the learned potential PET-MAD choosing the steps, 17 runs (112 to 132 atoms): 32 to 186 s each on 16 vCPUs (AMD EPYC, Intel Xeon).", "r²SCAN+rVV10 single point in our DFT code, with a search for lower electronic states, 23 runs (112 to 132 atoms): 43 to 133 s each on 16 vCPUs (AMD EPYC, Intel Xeon).", "r²SCAN+rVV10 relaxation of a molecule in our DFT code, with the learned potential PET-MAD choosing the steps, 4 runs (3 to 27 atoms): 12 to 38 s each on 8 vCPUs (AMD EPYC).", "r²SCAN+rVV10 single point of a molecule in our DFT code, with a search for lower electronic states, 4 runs (3 to 27 atoms): 15 to 40 s each on 8 vCPUs (AMD EPYC).", "search for the step's paths with the learned potential PET-MAD and D3(BJ) (132 atoms): 6,163 s on 16 vCPUs (Intel Xeon).", "searches for saddles and their ends with a learned potential, and not DFT, 3 runs (132 atoms): 61 to 323 s each on one shared H100.", "turning groups about their bonds, with no energies: 3 s on 4 vCPUs (AMD EPYC).", "r²SCAN+rVV10 search for saddles and their ends in our DFT code, with the learned potential PET-MAD choosing the steps (132 atoms): 5,560 s on 16 vCPUs (Intel Xeon).", "rev-vdW-DF2 single point in our DFT code, with a search for lower electronic states, 2 runs (127 to 129 atoms): 44 to 66 s each on 16 vCPUs (AMD EPYC).", "RPBE single point in our DFT code, with a search for lower electronic states, 2 runs (127 to 129 atoms): 40 to 53 s each on 16 vCPUs (AMD EPYC, Intel Xeon).", "HSE06-D3(BJ) single point in our DFT code, with a search for lower electronic states, 2 runs (127 to 129 atoms): 14 to 23 s each on one H200.", "ωB97M-V single point in our DFT code, with a search for lower electronic states, 2 runs (127 to 129 atoms): 25 to 30 s each on one H200.", "rev-vdW-DF2 single point of a molecule in our DFT code, with a search for lower electronic states, 2 runs (3 to 5 atoms): 11 s each on 8 vCPUs (AMD EPYC).", "RPBE single point of a molecule in our DFT code, with a search for lower electronic states, 2 runs (3 to 5 atoms): 6 to 7 s each on 8 vCPUs (AMD EPYC).", "HSE06-D3(BJ) single point of a molecule in our DFT code, with a search for lower electronic states, 2 runs (3 to 5 atoms): 12 s each on 8 vCPUs (AMD EPYC).", "ωB97M-V single point of a molecule in our DFT code, with a search for lower electronic states, 2 runs (3 to 5 atoms): 30 to 34 s each on 8 vCPUs (AMD EPYC).", "rev-vdW-DF2 single points on 5 structures in our DFT code, with a search for lower electronic states (132 atoms): 292 s on 16 vCPUs (AMD EPYC).", "RPBE single points on 5 structures in our DFT code, with a search for lower electronic states (132 atoms): 223 s on 16 vCPUs (AMD EPYC).", "HSE06-D3(BJ) single points on 5 structures in our DFT code, with a search for lower electronic states (132 atoms): 89 s on one H200.", "ωB97M-V single points on 5 structures in our DFT code, with a search for lower electronic states (132 atoms): 122 s on one H200.", "r²SCAN+rVV10 force constants by finite differences in our DFT code, 6 runs (127 to 132 atoms): 740 to 1,324 s each on 16 vCPUs (AMD EPYC).", "r²SCAN+rVV10 force constants by finite differences in our DFT code, 2 runs (3 to 5 atoms): 35 to 54 s each on 8 vCPUs (AMD EPYC).", "single points of a molecule or a capped cluster in HSE06-D3(BJ), ωB97M-V, r²SCAN+rVV10, in a triple-zeta basis, in our DFT code, 8 runs (3 to 23 atoms): 3 to 22 s each on 8 vCPUs (AMD EPYC, Intel Xeon).", "CCSD(T) of a molecule or a capped cluster in a triple-zeta basis, with MP2 in a quadruple-zeta one, in our DFT code, 6 runs (18 to 23 atoms): 32 to 172 s each on 16 vCPUs (AMD EPYC).", "CCSD(T) of a molecule or a capped cluster in a triple-zeta basis, with MP2 in a quadruple-zeta one, in our DFT code, 2 runs (3 to 5 atoms): 4 s each on 8 vCPUs (AMD EPYC)."]}